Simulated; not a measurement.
{"material": "amorphous Zr₆₂Cu₃₈", "family": "amorphous metals", "design": {"base": "Cu", "second": "Zr", "second_percent": 62, "third": null, "third_percent": 0, "fourth": null, "fourth_percent": 0}, "nominal_atomic_percent": {"Cu": 38.0, "Zr": 62.0}, "method": "One cell of this glass, which learned potentials quenched from the melt and DFT then relaxed. One cell's values scatter about the glass's. So fast a quench leaves more disorder than a real glass has, and the composition may really crystallise or unmix. VASP then calculated the cells in r²SCAN at one k-point, without spin. A cell counts as relaxed if no force is over 0.15 eV/Å. For the moduli, our DFT code relaxed the atoms of this cell further, to a tolerance of 0.01 eV/Å, in r²SCAN at one k-point, at VASP's volume and with spin treated as in VASP. Atoms moved by up to 0.37 Å, so the moduli are of a slightly different structure from the other values'. Our DFT code then relaxed the atoms again under each of six strains, at ±1%. A cell gives no moduli if an atom then moves by over 0.15 Å. One k-point is coarse for a metal, so a finer mesh could move the moduli either way. The moduli are Voigt's averages, an upper bound. Neighbours are counted within the mean of their solid-angle shells, and their means are over the atoms. The mean bond length is over all those pairs. The check against measurements used each kind of bond's median instead, and not this mean. The formation energy is from the elements' crystals and molecules, whose runs had their own cutoff and k-meshes, with no correction.", "check_against_measurements": {"summary": "Against measurements on amorphous metals, this method's mean error, and its root-mean-square error in a change, were: density 3% high and 9% (31 cases); Young's modulus 9% low and 17% (58 cases, and 2 with no value). Over amorphous materials of all sorts, they were 1% high and 2% for 50 bond lengths, and 1% high and 13% for 53 coordination numbers. No formation energy or thermal conductivity was compared. Magnetisations were compared almost only for alloys rich in Fe, Co and Ni. The spins start parallel, so a dilute alloy can keep a moment here and really be no ferromagnet, as Co₄₅Y₅₅ did, with 0.12 T. Moduli for which DFT relaxed the atoms under strain, as here, weren't compared with measurements. In those that were, a learned potential proposed how the atoms shift, which relaxes them less fully, and so gives stiffer values. So this record's method is probably further below measured moduli, on average, than that comparison shows.", "properties": {"density": {"bar": "missed, with an error in a change of 9%, against a bar of 5.5% and 80% for predicting no change", "least_change_taken_as_resolved": "10%"}, "Young's modulus": {"bar": "unchecked", "least_change_taken_as_resolved": "22%"}}}, "atoms_in_the_cell": {"Cu": 38, "Zr": 62}, "density_g_per_cm3": 7.121, "youngs_modulus_gpa": 48.795, "mean_coordination": 12.24, "mean_bond_length_angstrom": 3.032, "formation_energy_ev_per_atom": -0.019, "bulk_modulus_gpa": 106.975, "shear_modulus_gpa": 17.133, "failures": [], "structure_from_the_learned_potential": {"cubic_cell_side_angstrom": 12.353, "positions_angstrom": {"Cu": [[6.986, 6.439, 5.386], [3.983, 3.273, 10.722], [0.922, 8.579, 12.009], [5.026, 12.344, 2.31], [2.13, 6.662, 6.06], [9.65, 11.584, 6.591], [7.181, 5.55, 11.619], [6.682, 7.578, 0.672], [10.462, 4.34, 4.34], [9.517, 1.508, 7.419], [7.132, 4.38, 1.425], [6.937, 11.645, 0.856], [0.28, 3.185, 3.153], [1.159, 6.519, 1.007], [0.821, 8.497, 2.427], [6.469, 2.985, 11.657], [11.898, 3.308, 12.039], [6.891, 9.719, 11.62], [4.417, 12.047, 6.828], [8.476, 5.059, 9.589], [7.892, 8.36, 3.86], [3.645, 2.144, 5.998], [11.994, 11.022, 5.993], [1.244, 10.504, 4.15], [8.167, 9.534, 6.264], [8.446, 1.313, 11.989], [7.328, 2.326, 6.647], [9.229, 0.016, 9.429], [10.716, 8.032, 3.046], [11.438, 5.071, 1.315], [11.062, 7.768, 0.7], [0.667, 10.185, 8.312], [0.674, 4.751, 9.249], [9.004, 11.117, 11.646], [2.564, 11.954, 8.57], [3.612, 0.624, 10.562], [4.31, 6.05, 5.099], [3.018, 5.848, 2.749]], "Zr": [[12.184, 5.183, 6.57], [9.018, 6.214, 1.941], [9.253, 3.947, 11.899], [3.391, 7.943, 0.777], [9.503, 12.176, 1.922], [7.88, 2.413, 9.349], [6.565, 0.02, 10.585], [4.812, 5.074, 0.356], [5.666, 8.906, 5.582], [11.684, 2.245, 5.657], [10.994, 0.694, 11.421], [8.987, 1.236, 4.627], [11.8, 10.39, 1.104], [1.329, 2.448, 7.661], [2.463, 10.852, 1.8], [4.181, 1.743, 0.53], [1.765, 0.159, 6.002], [1.497, 2.355, 10.542], [7.734, 4.112, 4.043], [5.703, 4.293, 6.462], [5.731, 4.867, 9.47], [10.111, 10.228, 4.239], [5.773, 6.68, 2.974], [2.532, 1.487, 3.284], [0.9, 7.416, 8.507], [5.127, 10.265, 8.746], [2.72, 9.641, 6.786], [4.031, 11.171, 4.466], [7.482, 7.171, 7.928], [5.771, 1.447, 4.691], [2.788, 5.904, 10.762], [8.183, 9.914, 9.206], [1.918, 3.956, 1.143], [8.868, 7.484, 11.134], [12.047, 0.255, 3.454], [1.275, 11.429, 10.877], [4.725, 1.779, 8.472], [5.448, 7.694, 10.654], [7.255, 11.232, 3.992], [2.717, 8.948, 9.996], [8.645, 9.36, 1.364], [2.223, 4.104, 5.005], [1.038, 1.004, 0.82], [11.716, 0.116, 8.343], [4.276, 7.164, 7.766], [10.584, 9.187, 7.514], [7.204, 1.78, 1.96], [11.913, 6.085, 11.248], [9.677, 6.916, 5.349], [11.114, 9.632, 10.486], [4.707, 3.728, 3.11], [3.088, 8.258, 3.935], [7.14, 12.132, 7.252], [4.369, 10.779, 11.856], [9.066, 4.268, 6.901], [0.157, 8.371, 5.361], [10.915, 3.163, 9.215], [10.28, 2.769, 2.123], [0.152, 5.966, 3.515], [3.066, 4.512, 8.011], [10.435, 6.424, 8.63], [5.448, 9.652, 2.203]]}}, "structure_relaxed_by_dft": {"cubic_cell_side_angstrom": 12.346, "positions_angstrom": {"Cu": [[7.031, 6.464, 5.37], [3.914, 3.373, 10.708], [0.736, 8.29, 11.585], [5.02, 0.044, 2.306], [2.136, 6.643, 6.133], [9.663, 11.564, 6.428], [7.249, 5.587, 11.676], [6.565, 7.637, 0.646], [10.454, 4.391, 4.325], [9.562, 1.459, 7.386], [7.029, 4.291, 1.403], [6.925, 11.613, 0.861], [0.299, 3.18, 3.138], [0.959, 6.634, 1.072], [0.81, 8.565, 2.601], [6.409, 2.928, 11.579], [11.796, 3.209, 12.313], [6.829, 9.726, 11.561], [4.407, 12.183, 6.937], [8.692, 5.013, 9.7], [7.913, 8.307, 3.772], [3.755, 2.209, 6.15], [12.008, 11.039, 5.956], [1.309, 10.458, 4.25], [8.268, 9.438, 6.116], [8.374, 1.195, 12.032], [7.325, 2.321, 6.711], [9.249, 12.173, 9.296], [10.784, 7.786, 2.938], [11.279, 5.11, 1.536], [10.942, 7.737, 0.578], [0.665, 10.186, 8.243], [0.722, 4.813, 9.206], [8.966, 11.061, 11.588], [2.504, 11.937, 8.531], [3.482, 0.7, 10.473], [4.259, 6.013, 5.096], [3.042, 5.932, 2.674]], "Zr": [[12.192, 5.176, 6.607], [8.821, 6.204, 1.875], [9.186, 3.772, 11.968], [3.193, 8.062, 0.716], [9.556, 12.103, 1.891], [8.017, 2.307, 9.36], [6.573, 12.316, 10.546], [4.83, 5.16, 0.311], [5.751, 8.969, 5.604], [11.72, 2.295, 5.698], [10.932, 0.682, 11.388], [8.997, 1.275, 4.636], [11.856, 10.304, 1.022], [1.444, 2.424, 7.782], [2.492, 10.968, 1.953], [4.116, 1.763, 0.499], [1.826, 0.214, 5.938], [1.361, 2.485, 10.679], [7.718, 4.095, 4.011], [5.794, 4.368, 6.486], [5.89, 4.864, 9.446], [10.233, 10.056, 4.103], [5.749, 6.73, 2.994], [2.533, 1.572, 3.269], [0.931, 7.486, 8.566], [5.017, 10.328, 8.782], [2.741, 9.65, 6.723], [4.212, 11.229, 4.548], [7.494, 7.087, 7.985], [5.79, 1.546, 4.672], [2.652, 5.898, 10.839], [8.051, 9.825, 9.1], [1.919, 4.015, 1.109], [8.85, 7.562, 11.096], [12.067, 0.214, 3.477], [1.233, 11.37, 10.891], [4.93, 1.916, 8.584], [5.357, 7.671, 10.639], [7.346, 11.219, 3.956], [2.741, 9.036, 9.911], [8.608, 9.36, 1.32], [2.249, 4.021, 5.112], [1.04, 0.95, 0.833], [11.734, 0.12, 8.275], [4.343, 7.235, 7.689], [10.566, 9.207, 7.487], [7.212, 1.748, 2.002], [11.779, 5.776, 11.335], [9.681, 6.905, 5.307], [11.049, 9.777, 10.358], [4.714, 3.832, 3.112], [3.112, 8.27, 4.001], [7.123, 12.009, 7.103], [4.299, 10.907, 11.87], [9.102, 4.279, 6.899], [0.136, 8.309, 5.448], [10.901, 3.163, 9.206], [10.239, 2.693, 2.221], [0.332, 5.928, 3.623], [3.2, 4.544, 8.055], [10.497, 6.458, 8.592], [5.38, 9.636, 2.177]]}}, "run_times": ["melt and quench on the learned potential PET-MAD-S 1.6, 6 runs (100 atoms): 7,660 to 9,218 s each on 4 vCPUs (AMD EPYC).", "tight r²SCAN relaxation in our DFT code, 6 runs (100 atoms): 47 to 159 s each on 16 vCPUs (AMD EPYC).", "r²SCAN relaxations in our DFT code at a strain of each sign, 28 runs (100 atoms): 79 to 239 s each on 16 vCPUs (AMD EPYC, Intel Xeon)."]}